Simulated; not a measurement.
{"formula": "SrCuScSe2S", "space_group": "Cmcm", "property": "Seebeck coefficient against doping and temperature", "of": {"carriers": "electrons"}, "method": {"name": "Boltzmann equation at a constant relaxation time, on r²SCAN's bands with spin–orbit coupling", "program": "The DFT code and BoltzTraP2 26.3.1", "known_error": "In our tests on 18 doped crystals with gaps under 1 eV in r²SCAN, it missed 76 measured coefficients by 24 μV/K in the median, and nine in ten by under 100. Our checks add no k-points between the lines that a note describes, so a value can occasionally be off by several times what they show, above all where many bands cross near an edge, as in a supercell."}, "notes": ["Each mass is that of one parabolic band with as many electrons and the same conductivity or Seebeck coefficient. Those are of the electrons alone, and count the undoped crystal's own among them.", "The values without an axis are for grains of all orientations side by side.", "While one sign of carrier conducts, the coefficient depends on how the relaxation time changes with energy, and not on its length. The second set of values has scattering in proportion to the density of states, which in doped crystals missed measurements by more, nearly always falling short, and sometimes had the wrong sign.", "The highest power factor is sought among the dopings of 10¹⁷ to 10²¹ per cm³ that give the coefficient the carriers' own sign, and leave the Fermi level within 0.5 eV of the gap.", "Doping only moves the Fermi level in the static crystal's bands, which is crude at 10²¹ per cm³. Phonon drag and polarons are left out, and whether the crystal can be so doped or so heated isn't calculated.", "The remaining notes are on the crystal's structure and ground state.", "r²SCAN puts Cu's and Ag's filled d levels too high, so such a compound's gap is typically 0.6 to 1.1 eV too narrow, and can close."], "caution": "Some of these results are doubtful; see the notes after them.", "structure": {"cell": {"a": 3.935, "b": 13.292, "c": 9.914}, "sites": [["Sr", "4c", 0, 0.2606, 0.25], ["Cu", "4c", 0, 0.5253, 0.25], ["Sc", "4a", 0, 0, 0], ["Se", "8f", 0, 0.3635, 0.5564], ["S", "4c", 0, 0.9319, 0.25]], "relaxed_in": "r²SCAN", "starting_structure": "a calculated one from the Open Quantum Materials Database"}, "values": {"net_doping_per_cm3": [1e+18, 1e+19, 1e+20, 1e+21], "seebeck_coefficient_microvolt_per_K": {"300 K": [-452, -259, -99, -33], "600 K": [-550, -354, -173, -63], "900 K": [-546, -415, -228, -89]}, "seebeck_coefficient_with_scattering_by_density_of_states_microvolt_per_K": {"300 K": [-401, -210, -60, -1], "600 K": [-489, -293, -114, -11], "900 K": [-494, -344, -157, -26]}, "seebeck_coefficient_by_axis_microvolt_per_K": {"a": {"300 K": [-456, -263, -104, -41], "600 K": [-559, -363, -183, -76], "900 K": [-566, -430, -243, -104]}, "b": {"300 K": [-449, -255, -94, -6], "600 K": [-538, -341, -157, -19], "900 K": [-525, -388, -197, -34]}, "c": {"300 K": [-445, -252, -92, -23], "600 K": [-538, -341, -160, -40], "900 K": [-503, -396, -208, -65]}}, "conductivity_over_relaxation_time_1e18_per_ohm_m_s": {"300 K": [0.041, 0.41, 3.9, 28], "600 K": [0.038, 0.38, 3.7, 28], "900 K": [0.039, 0.35, 3.4, 26]}, "conductivity_over_relaxation_time_by_axis_1e18_per_ohm_m_s": {"a": {"300 K": [0.068, 0.68, 6.7, 61], "600 K": [0.067, 0.66, 6.5, 60], "900 K": [0.071, 0.64, 6.4, 58]}, "b": {"300 K": [0.032, 0.31, 2.9, 13], "600 K": [0.028, 0.28, 2.6, 12], "900 K": [0.026, 0.23, 2.2, 11]}, "c": {"300 K": [0.024, 0.24, 2.1, 11], "600 K": [0.021, 0.2, 1.9, 11], "900 K": [0.02, 0.17, 1.6, 9.8]}}, "undoped_seebeck_coefficient_microvolt_per_K": {"600 K": -55, "900 K": -78}, "undoped_seebeck_coefficient_with_scattering_by_density_of_states_microvolt_per_K": {"600 K": -114, "900 K": -168}, "undoped_seebeck_coefficient_by_axis_microvolt_per_K": {"a": {"600 K": -46, "900 K": -123}, "b": {"600 K": -168, "900 K": -89}, "c": {"600 K": 42, "900 K": 68}}, "undoped_conductivity_over_relaxation_time_1e18_per_ohm_m_s": {"600 K": 0.00038, "900 K": 0.016}, "undoped_conductivity_over_relaxation_time_by_axis_1e18_per_ohm_m_s": {"a": {"600 K": 0.00068, "900 K": 0.028}, "b": {"600 K": 0.00025, "900 K": 0.01}, "c": {"600 K": 0.00022, "900 K": 0.0092}}, "undoped_carriers_of_each_sign_per_cm3": {"600 K": 5300000000000000.0, "900 K": 2.5e+17}, "fermi_level_above_the_conduction_band_bottom_eV": {"300 K": [-0.07, -0.01, 0.1, 0.37], "600 K": [-0.2, -0.08, 0.07, 0.36], "900 K": [-0.35, -0.17, 0.03, 0.34]}, "conductivity_mass_in_electron_masses": {"300 K": [0.68, 0.69, 0.73, 0.99], "600 K": [0.73, 0.74, 0.77, 1.0], "900 K": [0.8, 0.8, 0.83, 1.1]}, "seebeck_mass_in_electron_masses": {"300 K": [0.73, 0.73, 0.77, 1.1], "600 K": [0.78, 0.78, 0.81, 1.1], "900 K": [0.84, 0.85, 0.87, 1.1]}, "highest_power_factor_over_relaxation_time_1e10_W_per_m_K2_s": {"300 K": 3.9, "600 K": 12, "900 K": 22}, "doping_at_that_power_factor_per_cm3": {"300 K": 6e+19, "600 K": 3e+20, "900 K": 5e+20}, "seebeck_coefficient_at_that_power_factor_microvolt_per_K": {"300 K": -127, "600 K": -109, "900 K": -125}, "gap_of_these_bands_eV": 0.95}, "ground_state": {"method": "r²SCAN", "program": "dft", "energy_above_hull_meV_per_atom": 0, "magnetic_order": "none"}, "notes_on_the_results": {"notes": ["The undoped crystal's own electrons and holes change the coefficient by 10 μV/K or more up to 10¹⁸ per cm³ at 900 K, and the second set's often at heavier doping and lower temperature too. Those values hang on the gap, and on giving electrons and holes the same relaxation time. r²SCAN usually makes a gap too narrow. HSE06 gives these bands a gap of 1.57 eV.", "The bands have a gap of 0.95 eV, against a gap of 0.97 eV without spin–orbit coupling.", "Within 0.3 eV of their bottom, the conduction bands have minima at the zone-boundary point k = (0, 1, 0) (one valley). Here k is in the reciprocal axes of the conventional cell. Valleys with a barrier of under 15 meV between them count as one. Where two bands cross, the interpolation can make the crossing look like a valley.", "The sums count the calculated bands' states within 1.2 eV of the band edges, with BoltzTraP2's limit on the Fermi function's argument (fd._FD_XMAX) set to 60. For the second set, our script finds the mean squared velocity at each energy in bins of 0.005 meV, on up to eight randomly shifted k-meshes.", "BoltzTraP2 interpolated the bands from 649 k-points that symmetry leaves distinct, and misses further points near the edges by about 1 meV. The crystal's lattice planes lie up to 9.9 Å apart, so each k-point near a band edge was put on a line of 16 across the zone, at right angles to those planes. As a check, the sums were repeated with lines of half as many, and with a Fourier series that is smoother from one line to the next, each time with other random shifts. That changes the given tables of Seebeck coefficients and conductivities by 2% or less, with a coefficient's size taken as at least 86 μV/K and at most 500.", "The undoped values hang on the gap, and the coefficient above all on the assumption that electrons and holes have the same relaxation time. At 600 K they hold only for a perfect crystal, since a real one's defects can outnumber so few carriers. At 300 K so few carriers cross the gap that they aren't given."]}, "run_times": {"this_property": ["r²SCAN+SOC single point with band energies, 3 runs (12 atoms, 96 k-points): from 45 s (bands at 53 k-points) to 57 s (bands at 86 k-points) on 16 vCPUs (Intel Xeon), summing to 2.5 min.", "r²SCAN+SOC single point with band energies, 3 runs (12 atoms, 96 k-points, bands at 170 k-points): 1.7 to 1.8 min each on 16 vCPUs (Intel Xeon), summing to 5.3 min.", "BoltzTraP2, band interpolation and Boltzmann transport, 3 runs (12 atoms, 12 bands): from 25 s (649 irreducible k-points) to 28 s (345 irreducible k-points) on 4 vCPUs (AMD EPYC), summing to 80 s.", "BoltzTraP2, band interpolation and search for valleys (12 atoms, 12 bands, 145 irreducible k-points): 1 s on 4 vCPUs (AMD EPYC).", "Together these used 2.2 vCPU-hours."]}}